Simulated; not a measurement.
{"formula": "Ca2Bi2O2S3", "space_group": "C2/m", "property": "refractive index and optical absorption", "method": {"name": "r²SCAN by independent particles, moved to HSE06's gap, without excitons, local fields, phonons or spin–orbit coupling", "program": "dft", "known_error": "In our tests on 54 crystals with direct gaps over 1.2 eV, it missed the refractive index measured below the gap by 3% on average, while Abbe numbers were about a quarter too high, and absorption near the edge was often only half the measured."}, "notes": ["If p, d or f levels of Bi form a band edge, spin–orbit coupling mixes them, which can shrink the spread between polarisations.", "The onsets share the error of HSE06's gap. In our tests on 56 compounds of Tl, Pb or Bi, HSE06 without spin–orbit coupling missed the measured gap by 0.5 eV on average, and was usually too wide.", "Coordinates of k are in the reciprocal axes of the conventional cell.", "The remaining notes are on the crystal's structure and ground state.", "Without spin–orbit coupling, the gap in r²SCAN of a compound of Pb, Bi or Po can be far wider than the real one, as it is in PbTe and Bi₂Te₃.", "With spin–orbit coupling a gap in r²SCAN is usually too narrow, so it needn't be nearer the real one than the gap without."], "caution": "Some of these results are doubtful; see the notes after them.", "structure": {"cell": {"a": 12.805, "b": 3.916, "c": 9.927, "beta": 127.9}, "sites": [["Ca", "4i", 0.1068, 0, 0.361], ["Bi", "4i", 0.292, 0, 0.8559], ["O", "4i", 0.2901, 0, 0.6406], ["S", "2a", 0, 0, 0], ["S", "4i", 0.3955, 0, 0.2637]], "relaxed_in": "r²SCAN", "starting_structure": "a calculated one, made by putting other elements into a structure from the Materials Project or the Crystallography Open Database and relaxing it with the learned potential PET-OMat"}, "values": {"refractive_index_at_long_wavelengths": 2.73, "electronic_permittivity": 7.45, "refractive_index_at_589_nm": 3.05, "refractive_index_at_589_nm_by_polarisation": {"at 5° from c": 2.44, "nearly perpendicular to the bc plane": 3.27, "along b": 3.36}, "birefringence_at_long_wavelengths": 0.636, "birefringence_at_589_nm": 0.924, "abbe_number": null, "onset_of_direct_absorption_at_1_per_μm_eV": 2.41, "onset_above_band_gap_eV": 0.09, "onset_of_direct_absorption_at_10_per_μm_eV": 3.14, "direct_absorption_at_589_nm_per_μm": 0, "efficiency_of_an_ideal_solar_cell_0.5_μm_thick_by_direct_absorption_percent": 13.2}, "ground_state": {"method": "r²SCAN", "program": "dft", "energy_above_hull_meV_per_atom": 13, "magnetic_order": "none"}, "notes_on_the_results": {"notes": ["Every transition is moved up by 0.30 eV, which makes the least direct gap 2.32 eV, as in HSE06. That is also its band gap.", "The transition across r²SCAN's least direct gap, at the zone-boundary point k = (1, 0, 0), is allowed: its Kane energy 2|p|²/m is 1.08 eV, as a mean over polarisations.", "Some polarisation reaches 1 per μm at 2.34 eV, and at 3.17 eV all of them do, a spread of 0.84 eV. The first polarisation lies nearly perpendicular to the bc plane and the last along c, 83° apart.", "Up to 9 eV, the mean ε₂, smoothed, has peaks of 16 at 4.0 eV and 15 at 4.5 eV.", "The mean index rises by 0.3346 from 656 to 486 nm, for an Abbe number of 6.1, which doesn't count, since the crystal absorbs at or near those wavelengths.", "Sunlight (AM1.5G) offers 8.6 mA/cm² above the band gap of 2.32 eV, of which a film 500 nm thick on a mirror, with no reflection at its front, absorbs 7.1. With only the radiative loss of a perfect absorber with that gap, a film's efficiency would be 13.2%.", "Spin–orbit coupling, which is left out, narrows the least direct gap by 0.50 eV, and may move the onsets by as much. The absorption at 589 nm could then be much stronger. A solar cell's efficiency could be far from this one."]}, "run_times": {"this_property": ["HSE06 single point with band energies (9 atoms, 60 k-points, bands at 5 k-points): 18 s on 16 vCPUs (AMD EPYC).", "r²SCAN single point with independent-particle optics, 2 runs (9 atoms, 108 k-points): 16 s (1 k-point for the optics, 26 empty bands) and 4.9 min (48 empty bands) on 4 vCPUs (AMD EPYC).", "Together these used 26 vCPU-minutes."]}}